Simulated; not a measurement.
{"formula": "V2W7", "space_group": "P-3m1", "property": "relaxed structure and formation energy", "method": {"name": "r²SCAN", "program": "our DFT code", "known_error": "On alloys and other crystals with few anions or none in our tests, it missed measured formation enthalpies by 0.05 eV per atom and volumes by 1.5% on average. Its competing phases and elements may have used one too. Put on one zero, their energies agreed within 0.13 meV per atom in nine of ten, but about one magnetic run in fifty ended in another state."}, "notes": ["A learned potential took the relaxation's first steps, and DFT finished it. No distortion of lower symmetry was looked for, except any that an order of spins or orbitals brings, so the crystal may be unstable against one.", "The values with spin–orbit coupling rest on a further run, with no atom moved. All the others leave it out. In our tests on six compounds, our DFT code and VASP differed by 0.01 eV per atom on average in the coupling's effect on the formation energy.", "The hull is built from a list of measured and predicted phases of these elements, in the same method. Most of those were relaxed by a learned potential and then loosely by DFT, which in a few left the potential's cell as it was.", "In our tests the cohesive energies of 22 transition metals missed by 0.4 eV per atom on average, and a compound carries its elements' errors in proportion.", "The states at the Fermi level are averaged over about 0.1 eV.", "A label such as W1 counts that element's sites, in the structure's order.", "The formation energy is relative to bcc V and bcc W.", "Our list of phases has no other structure of this formula, so none was compared."], "values": {"formation_energy_eV_per_atom": -0.087, "energy_above_hull_meV_per_atom": 0, "cohesive_energy_eV_per_atom": 7.32, "band_gap_eV": 0.0, "states_at_fermi_level_per_eV_per_atom": 0.38, "unenhanced_sommerfeld_coefficient_mJ_per_K2_per_mol_of_atoms": 0.9, "density_g_per_cm3": 16.74, "volume_Å3_per_atom": 15.31, "magnetic_order": "none", "formation_energy_with_spin_orbit_eV_per_atom": -0.076, "band_gap_with_spin_orbit_eV": 0.0, "states_at_fermi_level_with_spin_orbit_per_eV_per_atom": 0.37, "dimensions_of_bonding": 3, "is_polar": false, "nearest_neighbours_Å": {"V–W": 2.7, "W–W": 2.7}, "neighbours": {"V": "14 W (8 at 2.70 to 2.72 and 6 at 3.12 to 3.13 Å)", "W1": "8 W (2 at 2.70 and 6 at 2.71 Å) and 6 V at 3.12 Å", "W2": "11 W (5 at 2.70 to 2.73 and 6 at 3.12 to 3.14 Å) and 3 V at 2.71 Å", "W3": "10 W (1 at 2.70, 6 at 2.71 and 3 at 3.14 Å) and 4 V (1 at 2.72 and 3 at 3.13 Å)", "W4": "10 W (4 at 2.70 to 2.71 and 6 at 3.12 to 3.13 Å) and 4 V (1 at 2.70 and 3 at 2.71 Å)"}, "lowest_mixture_of_other_formulas": [{"formula": "VW3", "space_group": "Fm-3m", "share_of_atoms": 0.778, "formation_energy_eV_per_atom": -0.092, "structure_is_from": "the Materials Project"}, {"formula": "VW7", "space_group": "P4/mmm", "share_of_atoms": 0.222, "formation_energy_eV_per_atom": -0.056, "structure_is_from": "OQMD"}], "energy_above_that_mixture_meV_per_atom": -4}, "structure": {"cell": {"a": 4.425, "c": 8.123}, "sites": [["V", "2d", "1/3", "2/3", 0.2214], ["W", "1a", 0, 0, 0], ["W", "2c", 0, 0, 0.332], ["W", "2d", "1/3", "2/3", 0.5565], ["W", "2d", "1/3", "2/3", 0.8887]], "relaxed_in": "r²SCAN", "before_relaxation": {"source": "a guess, made by putting other elements into another crystal's structure, and relaxing or resizing it with learned potentials", "space_group": "P-3m1", "cell": {"a": 4.429, "c": 8.136}, "sites": [["V", "2d", "1/3", "2/3", 0.2217], ["W", "1a", 0, 0, 0], ["W", "2c", 0, 0, 0.3318], ["W", "2d", "1/3", "2/3", 0.556], ["W", "2d", "1/3", "2/3", 0.8886]]}}, "notes_on_the_results": {"notes": ["The relaxed crystal is itself among the listed phases, one built by analogy with a form of V₂W₄Mo₃.", "No lower state came from starting with parallel or opposed spins."]}, "run_times": {"relaxation_and_ground_state": ["The learned potential PET-OMat, first guess at the structure, which DFT may not use (9 atoms): 11 s on 4 vCPUs (AMD EPYC).", "Our DFT code, r²SCAN single point, 7 runs (9 atoms): from 6 s (288 k-points, light settings) to 18 s (726 k-points) on 4 vCPUs (AMD EPYC), summing to 82 s.", "Our DFT code, r²SCAN single point, 4 runs (18 atoms, 144 k-points, spin-polarised, light settings): 7 to 19 s each on 16 vCPUs (AMD EPYC), summing to 53 s.", "Our DFT code, r²SCAN relaxation (9 atoms, 375 k-points, 5 steps): 9 s on 16 vCPUs (AMD EPYC).", "Our DFT code, r²SCAN single point with band energies (9 atoms, 375 k-points, bands at 208 k-points): 9 s on 16 vCPUs (AMD EPYC).", "Our DFT code, r²SCAN single point with density of states (9 atoms, 196 k-points, 1,568-point k-mesh for the density of states): 8 s on 16 vCPUs (AMD EPYC).", "Our DFT code, r²SCAN+SOC single point with density of states (9 atoms, 196 k-points, 1,568-point k-mesh for the density of states): 21 s on 16 vCPUs (AMD EPYC).", "Together these used 33 vCPU-minutes."]}}